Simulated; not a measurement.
{"material": "amorphous SiO₂/largely crystalline HfO₂ with an oxide layer of 50% Li and 50% Sn, at 3.6×10¹⁴ cations/cm²", "family": "thinner and thicker dipole layers between amorphous silica and largely crystalline hafnia", "design": {"dopant": "Sn", "codopant": "Li", "share": 50, "cations": 4}, "added_cations_1e14_per_cm2": {"Li": 1.81, "Sn": 1.81}, "method": "Learned potentials made this structure. NEP89 quenched the two films, and PET-MAD relaxed them, and then, with every mass set to 25 u, melted the middle of the stack at 5000 K, held it at 3200 K for 4.5 ps, cooled it to 1400 K in 9 ps and then to 100 K, and relaxed it. r²SCAN at 500 eV (PAW, Γ point, dipole correction) then relaxed it for up to 12 steps, towards 0.12 eV/Å. Atoms tagged 0 stayed where the potentials put them, and those tagged 2 moved as one body. The undoped stacks' and crystalline oxides' values were calculated beforehand in the DFT code, with the same PAW files. A threshold shift is the vacuum step of a blank, which is the same stack with a layer of HfO₂, less this stack's. The blank's layer has as many cations as this one. What HSE06 adds to the blank is taken from a blank with eight. No cell was tested for whether bonds still join the silica to the hafnia.", "check_against_measurements": "At this dose the method failed its check. With La, Al and Y, mean shifts from the blank were 0.165 V off, where predicting no shift gives 0.166, though the three came out in the measured order. From the stack with no layer, which wasn't the check's zero, they were 0.05 V off. The measured values were interpolated or scaled from other doses, and the other elements and quantities are unchecked at this one. No measured shift was compared for Li. No measured shift was compared for Sn.", "limits": "There is no silicon channel, gate metal or fixed charge, and the layer was put at the interface by hand. The potentials have no explicit long-range electrostatics. PET-MAD's energies favour large dipoles more than r²SCAN's do, so it probably exaggerates differences between layers. The slab's free faces can set its gap. The melt's height is fixed by an assumed volume for each oxide, which the added thickness mostly repeats.", "note": "This is one small glass. Its step scatters from glass to glass by 0.6 to 1.2 V, depending on the layer, so only the mean of many is a prediction. A state's shares are as the DFT code divides it among the atoms, and another division would give other shares.", "zero_of_the_shifts": "The blank only adds HfO₂ to HfO₂, which should shift nothing, yet its vacuum step lies 0.21 ± 0.05 V from that of the stack with no layer, for an unknown cause. So the zero of these shifts is unsure by about that much, and those from the blank were mostly more negative than the measured ones.", "threshold_shift_of_all_cells_V": {"mean": -0.306, "standard_error": 0.077, "cells": 124, "mean_from_the_stack_with_no_layer": -0.094}, "r2SCAN": {"vacuum_step_hafnia_less_silica_eV": -1.711, "slab_gap_eV": 3.467, "highest_filled_state_shares": {"O": 0.93, "Si": 0.05, "Hf": 0.0, "Sn": 0.0, "Li": 0.02}, "lowest_empty_state_shares": {"O": 0.6, "Si": 0.06, "Hf": 0.03, "Sn": 0.3, "Li": 0.02}, "threshold_shift_V": -0.245, "largest_force_left_eV_per_angstrom": 0.1, "dopants": {"Li": {"effective_coordination_number": 1.62, "oxygen_bond_angstrom": 1.845, "share_of_its_oxygens_on_Si": 1.0, "share_of_its_oxygens_on_Hf": 0.67}, "Sn": {"effective_coordination_number": 4.39, "oxygen_bond_angstrom": 1.974, "share_of_its_oxygens_on_Si": 0.56, "share_of_its_oxygens_on_Hf": 0.44}}, "Si_O_Si_bridges": 40, "oxygens_on_one_Si": 16, "O_O_bonds": 0}, "structure_from_the_learned_potentials": {"cell_angstrom": [10.5, 10.5, 27.0], "elements": "O O O O O Si O Si O O O O Si O Si O Si O Si O O O O Si O Si Si Si O Si O O O Si O Si Si O Si Si O O Si O O Si O Si O O O O O O O Si Si O O O O Si O O O O O O Si O O Si O O O O Hf O Hf Hf Hf Hf O O O O O O O Hf O O O O O O Hf O Hf Hf O O O O O O Hf O O O O Hf O Hf O O O Hf O Hf O O O O Hf O O O O O Hf Hf Hf O O Hf Hf O O Hf O Hf Hf Hf Sn O O O Li Sn O O Li", "tags": "111010001010100110011111111010010001111111010010001100111010000001000010112111222221212221211121221211112122112121212222221122122212111112112112111111111", "positions_angstrom": [[4.098, 2.048, 9.847], [2.697, 7.548, 9.636], [7.738, 6.956, 9.503], [7.817, 4.798, 7.815], [4.873, 7.089, 14.189], [1.522, 1.25, 6.064], [5.402, 3.393, 7.558], [4.64, 0.647, 6.196], [4.566, 4.845, 16.068], [2.52, 8.545, 5.244], [4.029, 5.011, 9.618], [1.077, 5.396, 6.545], [4.238, 0.614, 9.246], [9.558, 6.74, 7.776], [8.636, 4.002, 6.659], [9.335, 0.995, 8.84], [3.413, 7.174, 13.507], [3.071, 0.876, 5.95], [10.462, 2.067, 8.418], [5.5, 9.799, 12.97], [2.419, 6.532, 14.682], [9.247, 8.981, 10.593], [2.68, 0.697, 12.571], [9.094, 5.108, 11.522], [2.12, 3.159, 12.001], [1.233, 7.127, 15.636], [6.008, 9.804, 11.409], [1.106, 8.886, 5.962], [2.856, 2.178, 14.57], [4.436, 5.568, 5.563], [0.708, 10.421, 5.502], [0.617, 2.846, 9.727], [4.964, 9.688, 5.562], [10.241, 6.297, 6.357], [1.336, 2.779, 5.459], [9.45, 1.56, 13.281], [2.989, 6.136, 10.387], [9.535, 1.783, 11.686], [7.791, 4.069, 13.774], [1.029, 3.841, 10.947], [3.367, 6.457, 11.984], [9.266, 4.933, 9.914], [2.011, 4.146, 6.091], [0.13, 7.86, 14.674], [1.316, 8.785, 7.588], [4.153, 4.334, 8.043], [10.43, 4.368, 12.037], [5.995, 3.208, 6.034], [0.04, 7.7, 5.579], [4.352, 5.691, 7.184], [0.311, 5.92, 16.248], [0.508, 1.658, 13.717], [7.597, 3.036, 5.928], [9.241, 5.176, 5.69], [2.836, 10.254, 9.071], [1.991, 2.021, 13.174], [8.18, 7.775, 10.834], [9.753, 3.099, 7.4], [6.801, 8.391, 11.373], [5.626, 4.54, 5.169], [3.855, 8.33, 7.483], [4.02, 8.399, 5.854], [4.667, 7.1, 5.117], [5.421, 1.825, 5.43], [1.115, 1.322, 7.61], [4.956, 9.973, 10.236], [2.792, 3.655, 7.444], [5.012, 0.698, 7.78], [2.661, 8.774, 8.506], [3.067, 4.83, 5.049], [7.015, 0.561, 11.252], [8.626, 5.834, 8.745], [8.766, 0.138, 13.58], [9.189, 3.22, 18.089], [2.164, 1.972, 21.949], [9.223, 5.67, 18.34], [3.98, 9.606, 17.69], [5.648, 0.08, 18.293], [7.414, 8.37, 21.522], [2.162, 5.784, 20.427], [0.414, 8.371, 21.525], [0.414, 3.12, 21.524], [7.414, 6.897, 20.134], [6.22, 3.877, 14.041], [0.413, 9.622, 19.94], [2.038, 3.071, 18.048], [0.414, 1.648, 20.135], [5.665, 7.225, 21.948], [0.414, 4.372, 19.942], [5.358, 6.754, 16.09], [9.162, 9.664, 21.896], [4.23, 7.698, 17.39], [3.292, 10.416, 15.942], [1.54, 8.212, 16.837], [9.163, 1.972, 21.948], [7.186, 3.089, 16.602], [3.914, 8.37, 21.526], [7.413, 1.647, 20.134], [7.449, 9.706, 17.694], [5.663, 5.784, 20.426], [9.084, 8.47, 17.186], [1.657, 5.215, 10.369], [5.62, 5.269, 18.357], [7.86, 4.29, 12.155], [2.163, 7.223, 21.951], [0.332, 0.505, 16.4], [5.662, 0.534, 20.424], [9.163, 7.223, 21.95], [7.253, 6.253, 16.562], [6.174, 8.961, 16.229], [3.911, 4.37, 19.943], [0.302, 9.522, 17.731], [7.413, 9.621, 19.939], [3.844, 0.014, 14.008], [3.912, 9.62, 19.941], [7.826, 0.436, 16.129], [2.161, 9.665, 21.899], [2.163, 0.535, 20.425], [0.414, 6.898, 20.136], [9.164, 0.535, 20.423], [5.663, 1.974, 21.949], [5.663, 4.416, 21.901], [9.117, 0.413, 18.287], [7.829, 8.15, 14.367], [7.413, 3.119, 21.525], [3.914, 1.648, 20.136], [2.183, 5.552, 18.269], [3.913, 6.896, 20.138], [7.411, 4.371, 19.942], [2.16, 4.414, 21.902], [7.544, 4.645, 17.872], [9.164, 5.784, 20.426], [9.191, 1.917, 16.64], [2.191, 0.172, 18.234], [4.128, 2.455, 16.975], [2.075, 1.708, 16.568], [3.734, 4.321, 17.89], [9.163, 4.413, 21.898], [0.394, 3.009, 16.213], [8.899, 6.981, 15.466], [5.664, 9.665, 21.898], [0.419, 4.458, 17.76], [7.066, 9.946, 14.517], [3.914, 3.119, 21.526], [8.804, 0.382, 10.568], [8.922, 6.702, 11.814], [8.579, 5.265, 14.485], [8.634, 2.665, 14.187], [0.942, 8.992, 13.458], [5.45, 2.884, 15.552], [2.91, 8.725, 13.461], [5.539, 1.065, 14.675], [4.026, 3.347, 10.963]]}, "structure_after_r2SCAN": {"cell_angstrom": [10.5, 10.5, 27.0], "elements": "O O O O O Si O Si O O O O Si O Si O Si O Si O O O O Si O Si Si Si O Si O O O Si O Si Si O Si Si O O Si O O Si O Si O O O O O O O Si Si O O O O Si O O O O O O Si O O Si O O O O Hf O Hf Hf Hf Hf O O O O O O O Hf O O O O O O Hf O Hf Hf O O O O O O Hf O O O O Hf O Hf O O O Hf O Hf O O O O Hf O O O O O Hf Hf Hf O O Hf Hf O O Hf O Hf Hf Hf Sn O O O Li Sn O O Li", "tags": "111010001010100110011111111010010001111111010010001100111010000001000010112111222221212221211121221211112122112121212222221122122212111112112112111111111", "positions_angstrom": [[4.224, 1.904, 9.99], [2.68, 7.516, 9.604], [7.735, 6.927, 9.52], [7.817, 4.798, 7.815], [4.842, 6.978, 14.065], [1.522, 1.25, 6.064], [5.402, 3.393, 7.558], [4.64, 0.647, 6.196], [4.49, 4.654, 15.863], [2.52, 8.545, 5.244], [4.034, 4.961, 9.603], [1.077, 5.396, 6.545], [4.267, 0.531, 9.25], [9.558, 6.74, 7.776], [8.636, 4.002, 6.659], [9.325, 0.97, 8.762], [3.377, 7.052, 13.404], [3.071, 0.876, 5.95], [10.462, 2.067, 8.418], [5.404, 9.67, 12.815], [2.392, 6.371, 14.553], [9.287, 8.92, 10.6], [2.606, 0.56, 12.375], [9.112, 5.038, 11.486], [2.13, 3.092, 11.926], [1.172, 6.951, 15.472], [5.974, 9.665, 11.284], [1.106, 8.886, 5.962], [2.792, 1.998, 14.408], [4.436, 5.568, 5.563], [0.708, 10.421, 5.502], [0.611, 2.805, 9.725], [4.964, 9.688, 5.562], [10.241, 6.297, 6.357], [1.336, 2.779, 5.459], [9.379, 1.421, 13.119], [2.974, 6.09, 10.321], [9.392, 1.74, 11.546], [7.717, 3.894, 13.635], [1.041, 3.813, 10.913], [3.366, 6.335, 11.904], [9.31, 4.925, 9.88], [2.011, 4.146, 6.091], [0.078, 7.67, 14.497], [1.316, 8.785, 7.588], [4.153, 4.334, 8.043], [10.45, 4.314, 12.018], [5.995, 3.208, 6.034], [0.04, 7.7, 5.579], [4.352, 5.691, 7.184], [0.256, 5.734, 16.064], [0.446, 1.508, 13.514], [7.597, 3.036, 5.928], [9.241, 5.176, 5.69], [2.816, 10.256, 9.073], [1.939, 1.879, 13.005], [8.224, 7.709, 10.855], [9.753, 3.099, 7.4], [6.847, 8.311, 11.399], [5.626, 4.54, 5.169], [3.855, 8.33, 7.483], [4.02, 8.399, 5.854], [4.667, 7.1, 5.117], [5.421, 1.825, 5.43], [1.115, 1.322, 7.61], [4.965, 9.736, 10.063], [2.792, 3.655, 7.444], [5.012, 0.698, 7.78], [2.661, 8.774, 8.506], [3.067, 4.83, 5.049], [6.936, 0.448, 11.075], [8.626, 5.834, 8.745], [8.69, -0.006, 13.384], [9.089, 3.026, 17.881], [2.064, 1.755, 21.746], [9.136, 5.467, 18.131], [3.884, 9.425, 17.508], [5.558, -0.113, 18.098], [7.314, 8.153, 21.319], [2.062, 5.566, 20.224], [0.314, 8.154, 21.322], [0.314, 2.902, 21.321], [7.314, 6.68, 19.931], [6.139, 3.661, 13.822], [0.313, 9.404, 19.737], [1.942, 2.871, 17.862], [0.314, 1.431, 19.931], [5.565, 7.008, 21.745], [0.314, 4.154, 19.739], [5.284, 6.582, 15.96], [9.062, 9.447, 21.692], [4.135, 7.521, 17.232], [3.206, 10.237, 15.766], [1.457, 8.037, 16.673], [9.063, 1.755, 21.745], [7.075, 2.901, 16.411], [3.814, 8.153, 21.322], [7.313, 1.43, 19.931], [7.357, 9.512, 17.494], [5.563, 5.566, 20.223], [9.0, 8.278, 17.013], [1.639, 5.177, 10.293], [5.518, 5.085, 18.15], [7.858, 4.196, 12.036], [2.063, 7.006, 21.747], [0.238, 0.313, 16.196], [5.562, 0.317, 20.221], [9.063, 7.006, 21.747], [7.173, 6.099, 16.422], [6.092, 8.764, 16.04], [3.811, 4.152, 19.74], [0.209, 9.347, 17.542], [7.313, 9.404, 19.735], [3.751, -0.121, 13.835], [3.812, 9.403, 19.738], [7.744, 0.232, 15.932], [2.061, 9.448, 21.695], [2.063, 0.318, 20.222], [0.314, 6.681, 19.932], [9.064, 0.318, 20.22], [5.563, 1.757, 21.746], [5.563, 4.198, 21.697], [9.022, 0.217, 18.09], [7.81, 7.984, 14.219], [7.313, 2.902, 21.322], [3.814, 1.43, 19.932], [2.092, 5.351, 18.064], [3.813, 6.679, 19.935], [7.311, 4.153, 19.738], [2.06, 4.197, 21.698], [7.447, 4.451, 17.673], [9.064, 5.567, 20.222], [9.097, 1.728, 16.435], [2.086, -0.013, 18.044], [4.037, 2.263, 16.796], [1.981, 1.51, 16.388], [3.64, 4.117, 17.694], [9.063, 4.196, 21.695], [0.308, 2.819, 16.013], [8.842, 6.809, 15.337], [5.564, 9.448, 21.694], [0.329, 4.252, 17.556], [6.998, 9.751, 14.329], [3.814, 2.902, 21.323], [8.744, 0.291, 10.441], [8.96, 6.624, 11.818], [8.478, 5.063, 14.412], [8.571, 2.498, 14.063], [0.838, 8.757, 13.203], [5.348, 2.712, 15.361], [2.833, 8.582, 13.328], [5.456, 0.897, 14.516], [4.159, 3.311, 10.983]]}, "run_times": ["melt and quench of 2 cells with the learned potential PET-MAD, 64 runs (153 atoms): 2,410 to 6,810 s each on 4 vCPUs (AMD EPYC, Intel Xeon).", "r²SCAN relaxation, 128 runs (153 atoms): 100 to 807 s each on 16 vCPUs (AMD EPYC, Intel Xeon).", "HSE06 single point, 4 runs (153 atoms): 536 to 932 s each on 16 vCPUs (AMD EPYC, Intel Xeon)."]}